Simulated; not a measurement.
{"formula": "CuAuGa2Te4", "space_group": "I-42m", "property": "band gap", "method": {"name": "HSE06, without phonons or spin–orbit coupling, but for the values that name the coupling", "program": "dft", "known_error": "In our tests on 80 compounds of Cu or Ag, HSE06 missed the measured gap by 0.35 eV on average, and was usually too narrow."}, "notes": ["The change that spin–orbit coupling makes to the gap is from HSE06 made self-consistent with it.", "The remaining notes are on the crystal's structure and ground state.", "r²SCAN+rVV10 puts Cu's and Ag's filled d levels too high, so such a compound's gap is typically 0.6 to 1.1 eV too narrow, and can close."], "caution": "Some of these results are doubtful; see the notes after them.", "values": {"band_gap_eV": 0.37, "gap_type": "direct", "valence_top_at": "Γ", "conduction_bottom_at": "Γ", "least_direct_gap_eV": 0.37, "band_gap_with_spin_orbit_eV": 0.13, "least_direct_gap_with_spin_orbit_eV": 0.13}, "structure": {"cell": {"a": 6.078, "c": 12.224}, "sites": [["Cu", "2a", 0, 0, 0], ["Au", "2b", 0, 0, 0.5], ["Ga", "4d", 0, 0.5, 0.25], ["Te", "8i", 0.2387, 0.2387, 0.1223]], "relaxed_in": "r²SCAN+rVV10", "starting_structure": "a calculated one from the Alexandria database"}, "ground_state": {"method": "r²SCAN+rVV10", "program": "dft", "energy_above_hull_meV_per_atom": 35, "band_gap_eV": 0.0, "band_gap_with_spin_orbit_eV": 0.0, "magnetic_order": "none"}, "notes_on_the_results": {"notes": ["In so narrow a gap the coupling may have inverted the bands, which this calculation doesn't check."]}, "run_times": {"this_property": ["HSE06 single point with band energies, 3 runs (8 atoms, 75 k-points, bands at 3 k-points): 20 to 25 s each on 16 vCPUs (AMD EPYC), summing to 69 s.", "HSE06 single point (8 atoms, 75 k-points): 21 s on 16 vCPUs (AMD EPYC).", "HSE06+SOC single point with band energies, 5 runs (8 atoms, 75 k-points): from 3.1 min (bands at 15 k-points) to 9.1 min (bands at 2 k-points) on 32 vCPUs, summing to 26 min.", "Together these used 14 vCPU-hours."]}}